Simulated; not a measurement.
{"formula": "Fe2TeO6", "space_group": "P4_2/mnm", "property": "shifts of the vibrations at Γ with pressure", "method": {"name": "harmonic modes at Γ, from force constants by displacements in r²SCAN+U, in cells with 2% less and more volume, with the shape and atoms relaxed, in the same magnetic order", "program": "The DFT code, with our own scripts for the modes and their slopes", "known_error": "We haven't tested a magnet's slopes against measurement, but in 14 insulators without moments, half of 62 measured slopes, all under 10 cm⁻¹ per GPa, were met within 0.4."}, "notes": ["A Grüneisen parameter is −d ln ν/d ln V, and a slope is that times the frequency over the bulk modulus, both at zero pressure and 0 K.", "In our tests, two codes' Grüneisen parameters differed by up to 0.15 for lines above 170 cm⁻¹, and mostly by up to 0.4 for those from 90 to 150, and none under 90 was compared. For a line near 90 cm⁻¹ that pressure softens fast, they were −5.9 and −4.4.", "Polar modes are taken at their transverse frequencies.", "The values leave out spin–orbit coupling.", "The remaining notes are on the crystal's structure and ground state.", "In our tests on oxides, the gap in r²SCAN with a U missed measured ones by 0.5 eV on average, and was about as often too wide as too narrow.", "r²SCAN+U can choose the wrong magnetic order, or give one to a crystal that really has none."], "values": {"highest_mode_slope_cm-1_per_GPa": 5.5, "highest_mode_gruneisen_parameter": 1.44, "least_gruneisen_parameter_of_modes_from_50_cm-1": -5.1, "modes": [{"frequency_cm-1": 118, "symmetry": "Eu", "allowed_in": "infrared", "gruneisen_parameter": 0.6, "slope_cm-1_per_GPa": 0.3, "kinetic_energy_and_motion": "Te 61%, Fe 26%"}, {"frequency_cm-1": 126, "symmetry": "B1g", "allowed_in": "Raman", "gruneisen_parameter": -5.1, "slope_cm-1_per_GPa": -3.2, "kinetic_energy_and_motion": "O 100%"}, {"frequency_cm-1": 144, "symmetry": "Eg", "allowed_in": "Raman", "gruneisen_parameter": 0.9, "slope_cm-1_per_GPa": 0.6, "kinetic_energy_and_motion": "Fe 94%"}, {"frequency_cm-1": 171, "symmetry": "B1u", "allowed_in": "neither Raman nor infrared", "gruneisen_parameter": 0.68, "slope_cm-1_per_GPa": 0.6, "kinetic_energy_and_motion": "Fe 47%, Te 45%"}, {"frequency_cm-1": 189, "symmetry": "A2g", "allowed_in": "neither Raman nor infrared", "gruneisen_parameter": -1.3, "slope_cm-1_per_GPa": -1.2, "kinetic_energy_and_motion": "O 100%"}, {"frequency_cm-1": 233, "symmetry": "Eu", "allowed_in": "infrared", "gruneisen_parameter": 0.59, "slope_cm-1_per_GPa": 0.7, "kinetic_energy_and_motion": "Fe 54%, O 35%"}, {"frequency_cm-1": 233, "symmetry": "Eg", "allowed_in": "Raman", "gruneisen_parameter": 2.21, "slope_cm-1_per_GPa": 2.6, "kinetic_energy_and_motion": "Fe 90%"}, {"frequency_cm-1": 262, "symmetry": "B1u", "allowed_in": "neither Raman nor infrared", "gruneisen_parameter": 1.25, "slope_cm-1_per_GPa": 1.6, "kinetic_energy_and_motion": "Fe 41%, Te 36%, O 23%"}, {"frequency_cm-1": 268, "symmetry": "A1u", "allowed_in": "neither Raman nor infrared", "gruneisen_parameter": -0.18, "slope_cm-1_per_GPa": -0.2, "kinetic_energy_and_motion": "O 100%"}, {"frequency_cm-1": 269, "symmetry": "Eu", "allowed_in": "infrared", "gruneisen_parameter": 1.42, "slope_cm-1_per_GPa": 1.9, "kinetic_energy_and_motion": "O 65%, Fe 34%"}, {"frequency_cm-1": 291, "symmetry": "Eg", "allowed_in": "Raman", "gruneisen_parameter": 0.6, "slope_cm-1_per_GPa": 0.9, "kinetic_energy_and_motion": "O 91%"}, {"frequency_cm-1": 302, "symmetry": "Eu", "allowed_in": "infrared", "gruneisen_parameter": 0.74, "slope_cm-1_per_GPa": 1.1, "kinetic_energy_and_motion": "O 46%, Te 39%, Fe 15%"}, {"frequency_cm-1": 307, "symmetry": "B2g", "allowed_in": "Raman", "gruneisen_parameter": 0.95, "slope_cm-1_per_GPa": 1.4, "kinetic_energy_and_motion": "Fe 83%, O 17%"}, {"frequency_cm-1": 311, "symmetry": "A1g", "allowed_in": "Raman", "gruneisen_parameter": 1.27, "slope_cm-1_per_GPa": 2.0, "kinetic_energy_and_motion": "Fe 100%"}, {"frequency_cm-1": 315, "symmetry": "A2u", "allowed_in": "infrared", "gruneisen_parameter": 1.44, "slope_cm-1_per_GPa": 2.3, "kinetic_energy_and_motion": "Fe 65%, Te 27%; stretches Fe–O"}, {"frequency_cm-1": 331, "symmetry": "B2u", "allowed_in": "neither Raman nor infrared", "gruneisen_parameter": 0.47, "slope_cm-1_per_GPa": 0.8, "kinetic_energy_and_motion": "O 100%"}, {"frequency_cm-1": 343, "symmetry": "Eu", "allowed_in": "infrared", "gruneisen_parameter": 1.26, "slope_cm-1_per_GPa": 2.2, "kinetic_energy_and_motion": "O 34%, Te 34%, Fe 32%"}, {"frequency_cm-1": 393, "symmetry": "B1g", "allowed_in": "Raman", "gruneisen_parameter": 0.51, "slope_cm-1_per_GPa": 1.0, "kinetic_energy_and_motion": "O 100%"}, {"frequency_cm-1": 413, "symmetry": "A2g", "allowed_in": "neither Raman nor infrared", "gruneisen_parameter": 0.62, "slope_cm-1_per_GPa": 1.3, "kinetic_energy_and_motion": "O 100%"}, {"frequency_cm-1": 413, "symmetry": "Eg", "allowed_in": "Raman", "gruneisen_parameter": 2.29, "slope_cm-1_per_GPa": 4.7, "kinetic_energy_and_motion": "O 96%; stretches Fe–O"}, {"frequency_cm-1": 421, "symmetry": "A2u", "allowed_in": "infrared", "gruneisen_parameter": 1.18, "slope_cm-1_per_GPa": 2.5, "kinetic_energy_and_motion": "O 68%, Te 30%; stretches Fe–O"}, {"frequency_cm-1": 455, "symmetry": "Eg", "allowed_in": "Raman", "gruneisen_parameter": 1.49, "slope_cm-1_per_GPa": 3.4, "kinetic_energy_and_motion": "O 97%; stretches Fe–O"}, {"frequency_cm-1": 478, "symmetry": "Eu", "allowed_in": "infrared", "gruneisen_parameter": 1.54, "slope_cm-1_per_GPa": 3.7, "kinetic_energy_and_motion": "O 95%; stretches Fe–O"}, {"frequency_cm-1": 513, "symmetry": "B1u", "allowed_in": "neither Raman nor infrared", "gruneisen_parameter": 1.61, "slope_cm-1_per_GPa": 4.1, "kinetic_energy_and_motion": "O 93%; stretches Fe–O"}, {"frequency_cm-1": 544, "symmetry": "A2u", "allowed_in": "infrared", "gruneisen_parameter": 1.21, "slope_cm-1_per_GPa": 3.3, "kinetic_energy_and_motion": "O 98%; stretches Fe–O"}, {"frequency_cm-1": 548, "symmetry": "A1g", "allowed_in": "Raman", "gruneisen_parameter": 1.2, "slope_cm-1_per_GPa": 3.3, "kinetic_energy_and_motion": "O 100%; stretches Fe–O"}, {"frequency_cm-1": 574, "symmetry": "B1u", "allowed_in": "neither Raman nor infrared", "gruneisen_parameter": 1.06, "slope_cm-1_per_GPa": 3.0, "kinetic_energy_and_motion": "O 88%; stretches Fe–O"}, {"frequency_cm-1": 586, "symmetry": "Eg", "allowed_in": "Raman", "gruneisen_parameter": 1.42, "slope_cm-1_per_GPa": 4.1, "kinetic_energy_and_motion": "O 100%; stretches Te–O"}, {"frequency_cm-1": 596, "symmetry": "Eu", "allowed_in": "infrared", "gruneisen_parameter": 1.82, "slope_cm-1_per_GPa": 5.4, "kinetic_energy_and_motion": "O 91%; stretches Te–O"}, {"frequency_cm-1": 612, "symmetry": "Eu", "allowed_in": "infrared", "gruneisen_parameter": 2.02, "slope_cm-1_per_GPa": 6.2, "kinetic_energy_and_motion": "O 93%; stretches Te–O"}, {"frequency_cm-1": 621, "symmetry": "B2g", "allowed_in": "Raman", "gruneisen_parameter": 1.88, "slope_cm-1_per_GPa": 5.8, "kinetic_energy_and_motion": "O 96%; stretches Fe–O"}, {"frequency_cm-1": 627, "symmetry": "A1g", "allowed_in": "Raman", "gruneisen_parameter": 1.76, "slope_cm-1_per_GPa": 5.5, "kinetic_energy_and_motion": "O 100%; stretches Te–O and Fe–O"}, {"frequency_cm-1": 630, "symmetry": "B2g", "allowed_in": "Raman", "gruneisen_parameter": 1.05, "slope_cm-1_per_GPa": 3.3, "kinetic_energy_and_motion": "O 87%; stretches Fe–O and Te–O"}, {"frequency_cm-1": 718, "symmetry": "A2u", "allowed_in": "infrared", "gruneisen_parameter": 1.41, "slope_cm-1_per_GPa": 5.1, "kinetic_energy_and_motion": "O 97%; stretches Fe–O and Te–O"}, {"frequency_cm-1": 731, "symmetry": "B1u", "allowed_in": "neither Raman nor infrared", "gruneisen_parameter": 1.22, "slope_cm-1_per_GPa": 4.4, "kinetic_energy_and_motion": "O 87%; stretches Te–O"}, {"frequency_cm-1": 738, "symmetry": "A1g", "allowed_in": "Raman", "gruneisen_parameter": 1.48, "slope_cm-1_per_GPa": 5.4, "kinetic_energy_and_motion": "O 100%; stretches Te–O and Fe–O"}, {"frequency_cm-1": 762, "symmetry": "B2g", "allowed_in": "Raman", "gruneisen_parameter": 1.44, "slope_cm-1_per_GPa": 5.5, "kinetic_energy_and_motion": "O 99%; stretches Fe–O and Te–O"}], "bulk_modulus_GPa": 201, "percent_change_of_axes_for_1_percent_of_volume": {"a": 0.4, "c": 0.21}}, "structure": {"cell": {"a": 4.618, "c": 9.126}, "sites": [["Fe", "4e", 0, 0, 0.3348], ["Te", "2a", 0, 0, 0], ["O", "4f", 0.2961, 0.2961, 0], ["O", "8j", 0.3077, 0.3077, 0.3396]], "relaxed_in": "r²SCAN+U (U = 2.5 eV on Fe)", "starting_structure": "a measured one from the Crystallography Open Database"}, "measured": ["The measured highest Raman-active phonon that isn't an LO mode is 785 cm⁻¹, at 300 K, by Raman spectroscopy (Pal et al., arXiv:2107.06269, 2021).", "A measured frequency includes anharmonicity, which a harmonic one leaves out, and a mode that the measurement doesn't see can lie higher."], "ground_state": {"method": "r²SCAN+U", "program": "dft", "energy_above_hull_meV_per_atom": 0, "magnetic_order": "antiferromagnetic"}, "notes_on_the_results": {"notes": ["A separate calculation of its harmonic spectrum, by frozen waves, found no imaginary mode at its own wavevectors."]}, "run_times": {"this_property": ["r²SCAN+U relaxation in a fixed cell, 5 runs (18 atoms, 192 k-points, spin-polarised): from 16 s (1 step) to 27 s (4 steps) on 16 vCPUs (AMD EPYC), summing to 1.8 min.", "r²SCAN+U finite-difference Γ-point phonons with their ground state, 3 runs (18 atoms, 72 k-points, spin-polarised): 2.1 to 2.3 min each on 16 vCPUs (AMD EPYC), summing to 6.7 min.", "Together these used 2.3 vCPU-hours."]}}